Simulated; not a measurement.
{"formula": "Sr2PdZn4Ge3", "space_group": "P-4m2", "property": "optical response and colour of a metal", "method": {"name": "r²SCAN", "program": "dft", "known_error": "In our tests on 21 metals, its reflectance near 633 nm missed the measured one by 4 percentage points in the median, but by 19 to 28 in copper, TiN and AuAl₂, and in an earlier test by 38 in VN."}, "notes": ["The spectrum is that of independent particles, without local fields or spin–orbit coupling. The free electrons' damping isn't calculated, but taken as 0.1 eV. The transitions between bands are smeared by 0.1 eV, and their lifetimes, which would smooth peaks and dips, are left out.", "A reflectance is a flat surface's at normal incidence, and the colour is that of its mirror reflection in daylight. They and ε are means over polarisations. The film is free-standing and has that mean ε, and the sunlight is AM1.5G. The sphere is far smaller than the wavelength, and a value for a range is a mean over photon energy.", "The lowest plasmon is taken as the first energy at which ε₁ rises through zero with an ε₂ under 2, or under 5 if that zero is sharp. The strongest peak of energy loss can lie far higher. Over 8 eV ε₁ often grazes zero, so the plasmon can be many eV wide, and another zero could have counted. Its energy hasn't been tested against measurement."], "structure": {"cell": {"a": 4.335, "c": 10.575}, "sites": [["Sr", "2g", 0, 0.5, 0.2475], ["Pd", "1a", 0, 0, 0], ["Zn", "1c", 0.5, 0.5, 0.5], ["Zn", "1d", 0, 0, 0.5], ["Zn", "2g", 0, 0.5, 0.8731], ["Ge", "1b", 0.5, 0.5, 0], ["Ge", "2g", 0, 0.5, 0.6358]], "relaxed_in": "r²SCAN", "starting_structure": "a calculated one from the Alexandria database"}, "values": {"unscreened_plasma_energy_of_free_electrons_eV": 3.78, "least_unscreened_plasma_energy_over_polarisations_eV": 2.71, "polarisation_of_plasmon_and_onset": "across c", "lowest_plasmon_eV": 12.94, "interband_onset_eV": null, "reflectance_percent": {"450 nm": 58, "550 nm": 52, "633 nm": 49, "650 nm": 47}, "permittivity_at_633_nm": {"ε1": 10, "ε2": 21}, "interband_ε2": {"0.5 eV": 36, "0.75 eV": 19, "1 eV": 17, "1.25 eV": 21, "1.5 eV": 13, "2 eV": 21, "3 eV": 16, "5 eV": 7.0}, "colour_CIELAB": {"L*": 77, "a*": 1, "b*": -5, "C*": 5}, "sunlight_absorbed_by_an_opaque_piece_percent": 47, "daylight_through_a_10_nm_film_percent": 21, "width_of_hyperbolic_range_eV": 0.0, "absorption_of_a_small_sphere_in_water_um2_per_um3": {"400 to 700 nm": 12, "700 to 1350 nm": 7.4}, "mean_interband_ε2_from_800_to_2500_nm": 20}, "ground_state": {"method": "r²SCAN", "program": "dft", "energy_above_hull_meV_per_atom": 44, "magnetic_order": "none"}, "notes_on_the_results": {"notes": ["The free electrons' plasma energy is 3.78 eV (4.2 across c and 2.7 along c). The plasmon is given for light polarised across c, where the crystal conducts best. That polarisation's ε₁ first rises through zero at 1.15 eV, but with an ε₂ of 14 that is too damped to count as a plasmon. The lowest zero that is sharp, or has little loss, is the plasmon at 12.94 eV.", "Up to 8 eV, the mean ε₂ of the transitions between bands has a local peak of 24 at 2.7 eV. For light polarised across c, the ε₂ of the transitions between bands is already over 1 at 0.3 eV, the lowest energy that is looked at, so no onset is given. A clear window, in which it stays under 1 just above the plasmon, is looked for only where the plasmon lies under 5 eV.", "At 633 nm, by axis, ε is 11 + 17i across c and 8.7 + 29i along c. Depending on the polarisation, it reflects 45% across c and 56% along c, a contrast of 10 points by the unrounded values.", "Between 0.5 and 5 eV, a small sphere of it in water absorbs with its most prominent peak at 1.48 eV, where its cross-section for each volume is 10 μm² per μm³ and ε is 0.83 + 12i for the polarisation that absorbs most. By 5 eV that cross-section has risen further, to 77. The sphere's plasmon needs ε₁ near −3.5 and a small ε₂.", "From 0.53 eV to 1.14 eV, ε₁ is negative for one polarisation and positive for another, and that is the widest of several such stretches. But to count as hyperbolic it has to be larger in size than ε₂ in both, and no such range is 0.05 eV wide. Within that stretch it comes nearest at 0.76 eV, where ε is −31 + 20i across c and 18 + 25i along c."]}, "run_times": {"this_property": ["r²SCAN single point with independent-particle optics (10 atoms, 294 k-points, 147-point k-mesh for the optics, 138 bands, k·p interpolation between the k-points): 85 s on 4 vCPUs (AMD EPYC)."]}}